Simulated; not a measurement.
{"fragment": "SiH2I", "formula": "SiH2I", "covered_by": "Mo*, 24 in the cell, or 19.4 a nm²", "face": "tetragonal MoSi₂(112)", "about": "Part of a network of reactions for the thermal atomic layer deposition of MoSi2 on itself. The slab was cut from the crystal at rev-vdW-DF2's lattice (a = 3.215, c = 7.867 Å), and is 8.3 Å thick, with its lowest 57% of atoms held and Si outermost. In rev-vdW-DF2 it had the lowest surface energy of 19 endings of 9 low-index faces that aren't polar, each in its smallest cell, at chemical potentials midway between those of the film's equilibria with its two neighbouring solids. In rev-vdW-DF2's tests of this slab with Cl, CO and an adatom, a finer k-mesh than the energies' moved an energy of adsorption by up to 0.02 eV (1.8%), a wider cell (where the site was the same) by 0.03 eV (2.3%), and more held layers by 0.09 eV (7.4%), where the percentages are of those energies' mean size. Its outer atoms shift off their symmetric places, in patterns that lie within 0.02 eV a cell of one another. The film is taken to be this form of the crystal, though it may grow in another, or be amorphous.", "method": "Plane-wave PAW DFT in our DFT code. rev-vdW-DF2 made the structures and vibrations, from starts that learned potentials proposed, and r²SCAN+rVV10, optB88-vdW and RPBE are single points on those structures. optB88-vdW is close kin to rev-vdW-DF2, so their agreement shows little. RPBE has no dispersion, so it binds large fragments too weakly, to the slab and to each other. A star marks what is adsorbed. Energies are electronic, with no zero-point energy unless they say so. PET-MAD ran with D3 dispersion. The slab is Mo24Si60, with its lowest 48 atoms held, in a cell of 1.24 nm² by 27.5 Å, with a dipole correction. Its k-mesh is 2×2 shifted for structures and 3×3 for energies, which are extrapolated from a Gaussian smearing of 0.2 eV. Each energy had a search for lower electronic states. rev-vdW-DF2's also tested for a magnet, and the other methods have spin only where it found one. In a bond or a structure the slab's atoms are marked (s) and the layer's (l), and z is from the slab's highest atom under the layer alone. Atoms count as bonded within 1.22 times the sum of their covalent radii plus 0.1 Å, and hollows of different stacking aren't told apart. Wavenumbers are with the slab held still, so by the reduced mass the stretch of a bond to one of its atoms is too low, by up to about half where that atom is much the lighter. The layer is held still too, so the stretch of a heavy atom's bond to one of its light atoms can be several times too low. The layer serves as the surface. Its atoms stay near their places in the lowest arrangement found in which all touch the slab, and none of the slab's moves by over about 1.8 Å. Each energy is taken against that layer alone. Whatever the equation names is added to the whole layer. Whether such a layer would form, or last at a process's temperature, isn't tested here.", "the_layer_alone_in_rev-vdW-DF2": {"copies_by_their_bonds": {"Mo to 1 Si": 9, "Mo to 2 Mo and 5 Si": 6, "Mo to 1 Mo and 2 Si": 3, "Mo to 1 Mo and 3 Si": 3, "Mo to 2 Si": 3}, "contacts_of_bonding_length_between_copies": {"Mo–Mo": 73}}, "known_errors": ["Against 9 binding energies of H, O and small molecules on Ru, Rh and Ir, derived from measurements, the mean absolute error was 0.33 eV (29% of the mean size) in rev-vdW-DF2, 0.49 (43%) in r²SCAN+rVV10, 0.33 (29%) in optB88-vdW and 0.29 (25%) in RPBE. In rev-vdW-DF2, all of them were too strong. RPBE's error is mostly that of NH₃ and two alkanes, which it binds too weakly or not at all. In rev-vdW-DF2, 7 differences between them of over 0.2 eV (0.61 on average) were 25% off, and 100% had the right sign. So rev-vdW-DF2 missed our pass mark (0.2 eV and 25%, with differences under 50% off and 85% right in sign). Trends between faces are barely tested. No measured case had a halogen, a precursor or a large ligand, or was on Mo or a compound.", "That check is of clean faces. Among spectators only two values were checked, water's binding among O on Ru and CO's barrier to burning among O on Rh (with 0.44 of a layer, against the measured 0.5), and the mean absolute error was 0.18 eV (20% of the mean size) in rev-vdW-DF2, 0.33 (37%) in r²SCAN+rVV10, 0.18 (21%) in optB88-vdW and 0.27 (30%) in RPBE. These are too few for a pass.", "A lower arrangement may exist. A fragment that is no step's reactant has seldom had such a start.", "Of 161 random states and tops on covered faces, a search twice as long from another seed found one lower by over 0.1 eV for 29 (18%), by 1.12 eV at most, and only a higher one for 25. It found one for 1 of the 2 that had none.", "In 14 random cases with no spin in the narrower cells, VASP's r²SCAN+rVV10 gave the saddles' heights over their two ends within 0.008 eV of this program's on average (1.0% of their mean size), and 0.04 eV at worst."], "search": "The learned potential PET-MAD relaxed 40 starts, and then 16 changes to the lowest. Another learned potential relaxed the lowest again, with more starts. DFT relaxed 5 of the proposed structures.", "reaction": "SiH4(g) + HI(g) → SiH2I* + 1.5 H2(g)", "its_energy_eV": {"covered": {"rev-vdW-DF2": -3.58, "r²SCAN+rVV10": -3.97, "optB88-vdW": -3.43, "RPBE": -2.75, "range": "1.22 eV, 36% of their mean size (0.54 eV without RPBE)", "signs": "agree"}, "clean": {"rev-vdW-DF2": -1.71, "r²SCAN+rVV10": -1.82, "optB88-vdW": -1.77, "RPBE": -1.13}}, "rise_from_the_clean_face_eV": {"rev-vdW-DF2": -1.86, "r²SCAN+rVV10": -2.15, "optB88-vdW": -1.66, "RPBE": -1.62, "range": "0.53 eV, 29% of their mean size (0.49 eV without RPBE)", "signs": "agree"}, "in_rev-vdW-DF2": {"bonded": "Si to 4 Mo; H to 1 Mo (×2); I to 1 Mo", "bonded_on_the_clean_face": "Si to 1 Si", "bonds_to_the_slab_Å": {"Si1–Mo(l)": [2.44, 2.52, 2.56, 2.81], "H2–Mo(l)": [2.01], "H3–Mo(l)": [1.92], "I4–Mo(l)": [2.83]}, "own_bonds_Å": {"Si1–H2": 1.62, "Si1–H3": 1.67, "Si1–I4": 2.67}, "bader_charge_e": -0.68, "bader_charges_e": {"Si1": 0.9, "H2": -0.6, "H3": -0.58, "I4": -0.4}, "work_function_eV": {"the_layer_alone": 4.26, "with_it": 4.16}, "wavenumbers_cm-1": "27 51 105 217 251 343 448 579 925 1101 1342 1499", "structure_Å": "Si1 0.00 0.00 3.48; H2 1.39 0.36 4.23; H3 -0.85 1.39 3.86; I4 -1.08 -1.52 5.39; Mo(l) -1.20 -2.41 2.70; Mo(l) 2.20 0.55 2.40; Mo(l) 0.28 -0.95 1.25; Mo(l) -0.68 2.01 2.06"}, "doubts": ["Some of these results are doubtful; see the notes after them."], "notes_on_the_results": {"doubts": ["SiH2I* moves distant atoms of the slab or the layer by up to 1.27 Å, so its energy may include a change of the face itself.", "In rev-vdW-DF2 2 of 5 starts of SiH2I* didn't stay as they were. The lowest of those became 2 H* + I* + Si*, 3.18 eV below the given state, which may be short-lived."]}, "run_times": ["a search for a fragment's layers with the learned potential PET-MAD (112 atoms): 2,851 s on 16 vCPUs (AMD EPYC).", "anneals by molecular dynamics, and relaxations with a learned potential, and not DFT (108 atoms): 99 s on one shared H100.", "relaxations with a learned potential, and not DFT, 2 runs (108 to 112 atoms): 1 to 20 s each on one shared H100.", "rev-vdW-DF2 relaxation of a slab in our DFT code, 10 runs (108 to 112 atoms): 120 to 866 s each on 16 vCPUs (AMD EPYC).", "rev-vdW-DF2 single point on a slab in our DFT code, with a search for lower electronic states, 4 runs (108 to 112 atoms): 69 to 436 s each on 16 vCPUs (AMD EPYC, Intel Xeon).", "a search for a fragment's poses with the learned potential PET-MAD (112 atoms): 594 s on 16 vCPUs (Intel Xeon).", "r²SCAN+rVV10 single point on a slab in our DFT code, with a search for lower electronic states, 2 runs (108 to 112 atoms): 256 to 289 s each on 16 vCPUs (AMD EPYC, Intel Xeon).", "optB88-vdW single point on a slab in our DFT code, with a search for lower electronic states, 2 runs (108 to 112 atoms): 135 to 160 s each on 16 vCPUs (Intel Xeon).", "RPBE single point on a slab in our DFT code, with a search for lower electronic states, 2 runs (108 to 112 atoms): 55 to 173 s each on 16 vCPUs (AMD EPYC, Intel Xeon).", "rev-vdW-DF2 force constants of an adsorbate by finite differences in our DFT code (112 atoms): 898 s on 16 vCPUs (Intel Xeon)."]}